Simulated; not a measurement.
{"formula": "CoRhIr2", "space_group": "I-4m2", "property": "magnetic moments under pressure", "method": {"name": "r²SCAN, from cells of slightly less and more volume with the shape and atoms relaxed, at 0 K", "program": "dft", "known_error": "In our tests of r²SCAN on three strongly magnetic metals, the net moment's fall with pressure was within 12% of the measured one in two of them, but three times too small in YFe₂, and in 29 crystals whose d ln m/d ln V was 1 or more, another meta-GGA found no magnetic order in half, and typically differed by a factor of two in the rest."}, "notes": ["The values leave out spin–orbit coupling.", "The remaining notes are on the crystal's structure and ground state.", "r²SCAN puts the magnetic metals Cr, Fe and Co too low in energy beside many of their compounds, so one that has been made can seem unstable, most of all where that element is among its competing phases.", "r²SCAN can give a metal moments that are too large, or that the real one lacks, and can choose the wrong order."], "caution": "The crystal's structure or ground state is in some doubt; see the notes after the results.", "values": {"log_moment_slope_with_log_volume": 1.0, "hydrostatic_bulk_modulus_GPa": 296}, "structure": {"cell": {"a": 3.782, "c": 7.491}, "sites": [["Co", "2a", 0, 0, 0], ["Rh", "2c", 0, 0.5, 0.25], ["Ir", "2b", 0, 0, 0.5], ["Ir", "2d", 0, 0.5, 0.75]], "relaxed_in": "r²SCAN", "starting_structure": "a calculated one from the Alexandria database"}, "ground_state": {"method": "r²SCAN", "program": "dft", "energy_above_hull_meV_per_atom": 22, "magnetic_order": "antiferromagnetic", "kind_of_order_is_decided_in_this_method": false}, "notes_on_the_results": {"notes": ["With 2% less and more volume (steps of 0.02 in ln V), and the shape and atoms relaxed, in the same magnetic order, the pressure changes by +6.21 and −5.63 GPa, which is a bulk modulus of 296 GPa. Each 1% of volume changes a by 0.35% and c by 0.30%.", "The integral of the spin density's size, which is 0.69 μB per atom, changes by −2.06% when squeezed and by +1.94% when stretched, so d ln m/d ln V is 1.00.", "The remaining notes are on the crystal's structure and ground state.", "The magnetic order is undecided, since the lowest states are too close to rank with confidence.", "In its magnetic order, a distortion shifts atoms by up to 0.02 Å, which is averaged out in the structure that is given."]}, "run_times": {"this_property": ["r²SCAN relaxation in a fixed cell, 7 runs (16 atoms, 432 k-points, spin-polarised): from 70 s (1 step) to 2.7 min (4 steps) on 16 vCPUs (AMD EPYC), summing to 15 min."]}}